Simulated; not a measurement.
{"formula": "LaYZn2As2O2", "space_group": "P4mm", "property": "Raman spectrum", "method": {"name": "harmonic modes at Γ, from force constants, Born charges and Raman tensors by perturbation theory in r²SCAN, with Placzek's formula for a powder's areas at 532 nm and 300 K, off resonance", "program": "The DFT code, with our own scripts for the modes, their symmetries and their areas", "known_error": "In our tests on 40 insulators, half of 110 measured Raman lines were met within 1.4%, and nine in ten within 7%; the line of largest area was the one that is measured strongest in 8 of 10 crystals (whose spectra we took from memory), and no efficiency was set against a measured one."}, "notes": ["Strongest means of largest area. Widths aren't calculated, and a narrow line may stand taller.", "Only a few kinds of bond are examined in naming a mode's motion, so it may also stretch others.", "Stability away from Γ wasn't calculated.", "The remaining notes are on the crystal's structure and ground state.", "The gap in r²SCAN is typically 20 to 30% too narrow, by our tests."], "caution": "Some of these results are doubtful; see the notes after them.", "structure": {"cell": {"a": 4.014, "c": 9.005}, "sites": [["La", "1a", 0, 0, 0], ["Y", "1b", 0.5, 0.5, 0.2555], ["Zn", "2c", 0.5, 0, 0.6294], ["As", "1a", 0, 0, 0.456], ["As", "1b", 0.5, 0.5, 0.8042], ["O", "2c", 0.5, 0, 0.1415]], "relaxed_in": "r²SCAN", "starting_structure": "a calculated one from the Open Quantum Materials Database"}, "values": {"lines_allowed_by_symmetry": 14, "strongest_line_cm-1": 95, "strongest_line_percent_of_area": 40, "strongest_line_efficiency_1e-9_per_cm_per_sr": 1000, "total_efficiency_1e-9_per_cm_per_sr": 2500, "lines": [{"frequency_cm-1": 55, "symmetry": "E", "area_percent_of_strongest": 2, "kinetic_energy_and_motion": "Zn 32%, La 24%, Y 22%"}, {"frequency_cm-1": 93, "symmetry": "A1", "area_percent_of_strongest": 9, "kinetic_energy_and_motion": "As 31%, La 30%, Y 20%"}, {"frequency_cm-1": 95, "symmetry": "E", "area_percent_of_strongest": 100, "kinetic_energy_and_motion": "As 60%, Zn 35%"}, {"frequency_cm-1": 124, "symmetry": "B1", "area_percent_of_strongest": 10, "kinetic_energy_and_motion": "Zn 100%"}, {"frequency_cm-1": 136, "symmetry": "E", "area_percent_of_strongest": "<1", "kinetic_energy_and_motion": "Y 49%, La 41%"}, {"frequency_cm-1": 151, "symmetry": "E", "area_percent_of_strongest": "<1", "kinetic_energy_and_motion": "As 53%, Zn 41%"}, {"frequency_cm-1": 185, "symmetry": "E", "area_percent_of_strongest": 20, "kinetic_energy_and_motion": "Zn 63%, As 37%"}, {"frequency_cm-1": 191, "symmetry": "A1", "area_percent_of_strongest": 39, "kinetic_energy_and_motion": "As 88%"}, {"frequency_cm-1": 213, "symmetry": "A1", "area_percent_of_strongest": 6, "kinetic_energy_and_motion": "Y 49%, La 36%"}, {"frequency_cm-1": 222, "symmetry": "A1", "area_percent_of_strongest": 2, "kinetic_energy_and_motion": "Zn 56%, As 37%"}, {"frequency_cm-1": 323, "symmetry": "B1", "area_percent_of_strongest": 40, "kinetic_energy_and_motion": "O 100%; stretches La–O and Y–O"}, {"frequency_cm-1": 325, "symmetry": "E", "area_percent_of_strongest": "<1", "kinetic_energy_and_motion": "O 89%; stretches Y–O and La–O"}, {"frequency_cm-1": 439, "symmetry": "A1", "area_percent_of_strongest": 2, "kinetic_energy_and_motion": "O 88%; stretches La–O and Y–O"}, {"frequency_cm-1": 465, "symmetry": "E", "area_percent_of_strongest": 20, "kinetic_energy_and_motion": "O 100%; stretches Y–O and La–O"}], "optical_modes_by_where_symmetry_allows_them": {"Raman": "2B1", "Raman and infrared": "5A1 + 7E"}, "mean_electronic_permittivity": 8.92}, "ground_state": {"method": "r²SCAN", "program": "dft", "energy_above_hull_meV_per_atom": 10, "magnetic_order": "none"}, "notes_on_the_results": {"notes": ["For the three strongest lines, the sites with at least 15% of the kinetic energy are: Zn (35%), As2 (31%) and As1 (29%) in the E line at 95 cm⁻¹; O (100%) in the B1 line at 323 cm⁻¹; As2 (47%) and As1 (41%) in the A1 line at 191 cm⁻¹. An element's sites are numbered in the structure's order.", "With a least direct gap of only 1.14 eV in r²SCAN, the Raman strengths are rough, and in our test a gap of 1.2 eV gave ZnO the wrong strongest line. They grow fast as a gap narrows, so any error in the gap shows in them, and a laser of 2.33 eV that is near the real gap, or above it, gives other strengths, by resonance.", "Polar modes are given at their transverse frequencies, with only the Raman area that is scattered within about 15 cm⁻¹ of those. Their longitudinal and oblique waves scatter at other frequencies, up to 544 cm⁻¹, and are left out of the lines, the total and the shares."]}, "run_times": {"this_property": ["r²SCAN DFPT Γ-point phonons, permittivity and Born charges with their ground state (8 atoms, 144 k-points, 486-point k-mesh for the density and further k-points of its own for the field's response): 90 s on 16 vCPUs (Intel Xeon).", "r²SCAN DFPT Raman tensors and χ⁽²⁾ with their ground state (8 atoms, 108 k-points, 1,014-point k-mesh for the density and further k-points of its own for the field's response): 12 min on 16 vCPUs (Intel Xeon).", "Together these used 3.6 vCPU-hours."]}}